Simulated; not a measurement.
{"formula": "Ag2HgSnTe2S2", "space_group": "C2", "property": "quasiparticle band gap", "method": {"name": "G₀W₀ from HSE06, without phonons or spin–orbit coupling, but for the values that name the coupling", "program": "dft", "known_error": "In our tests on six crystals whose gaps in r²SCAN are too narrow to start from, G₀W₀ from HSE06 without spin–orbit coupling was 0.1 to 0.5 eV wider than the measured gap."}, "notes": ["For the gap with spin–orbit coupling, each band edge is moved as the coupling moves it in r²SCAN.", "The DFT code gives the quasiparticle levels, and our own scripts extrapolate them in plane waves and k-points and interpolate them onto a denser mesh of k-points.", "Coordinates of k are in the reciprocal axes of the conventional cell.", "The remaining notes are on the crystal's structure and ground state.", "The ground state's two gaps alone don't show whether spin–orbit coupling has inverted the bands."], "values": {"band_gap_eV": 0.84, "gap_type": "indirect, but nearly direct", "valence_top_at": "near k = (0.01, 0, −0.04)", "conduction_bottom_at": "Γ", "least_direct_gap_eV": 0.87, "least_direct_gap_at": "Γ", "numerical_error_eV": 0.07, "quasiparticle_weight_at_valence_top": 0.76, "quasiparticle_weight_at_conduction_bottom": 0.78, "gap_between_the_same_states_in_HSE06_eV": 0.63, "gap_between_the_same_states_with_bare_exchange_eV": 5.4, "band_gap_with_spin_orbit_eV": 0.78, "gap_type_with_spin_orbit": "direct", "conduction_bottom_with_spin_orbit_at": "near k = (0.01, 0, 0.01)", "least_direct_gap_with_spin_orbit_eV": 0.78}, "structure": {"cell": {"a": 13.695, "b": 6.025, "c": 6.037, "beta": 115.1}, "sites": [["Ag", "4c", 0.247, 0, 0.3164], ["Hg", "2a", 0, 0.5451, 0], ["Sn", "2b", 0, 0.0584, 0.5], ["Te", "4c", 0.1405, 0.7852, 0.8666], ["S", "4c", 0.1143, 0.2687, 0.3588]], "relaxed_in": "r²SCAN+rVV10", "starting_structure": "a calculated one from the Open Quantum Materials Database"}, "ground_state": {"method": "r²SCAN+rVV10", "program": "dft", "energy_above_hull_meV_per_atom": 59, "band_gap_eV": 0.22, "band_gap_with_spin_orbit_eV": 0.15, "magnetic_order": "none"}, "notes_on_the_results": {"notes": ["At their nearest, the two edges' k-points lie 0.04 Å⁻¹ apart.", "On 72 k-points, with the screening and the empty bands cut off at 100 eV, G₀W₀'s gap is an unconverged 0.72 eV. Extrapolating the mesh, from 32 and 72 points, changes that by +0.05 eV. Extrapolating the basis, by runs with harder PAW files and cutoffs of up to 260 eV on a coarser mesh, and by a remainder that is fitted to higher cutoffs in small cells, changes it by +0.07 eV. The numerical error is about ±0.07 eV, mostly from the basis.", "With the coupling, r²SCAN's least direct gap is 0.19 eV. Its bands are taken not to be inverted, since the states on the gap's two sides don't exchange their weights on the elements."]}, "run_times": {"this_property": ["G₀W₀@HSE06 quasiparticle energies with their ground state, 4 runs (8 atoms): from 34 s (4 k-points, 613 bands, 105 eV screening cutoff) to 86 s (32 k-points, 570 bands, 100 eV screening cutoff) on 16 vCPUs (Intel Xeon), summing to 4.1 min.", "G₀W₀@HSE06 quasiparticle energies with their ground state (8 atoms, 72 k-points, 570 bands, 100 eV screening cutoff): 44 s on 60 vCPUs (AMD EPYC).", "G₀W₀@HSE06 quasiparticle energies with their ground state (8 atoms, 4 k-points, 570 bands, 100 eV screening cutoff): 16 s on 4 vCPUs (AMD EPYC).", "r²SCAN+rVV10 single point with band energies (8 atoms, 96 k-points, bands at 32 k-points): 16 s on 4 vCPUs (Intel Xeon 6975P-C).", "r²SCAN single point, 2 runs (8 atoms): 6 s (48 k-points) and 18 s (200 k-points) on 4 vCPUs (AMD EPYC).", "r²SCAN single point with band energies (8 atoms, 96 k-points, bands at 194 k-points): 19 s on 16 vCPUs (AMD EPYC).", "r²SCAN single point with band energies, 5 runs (8 atoms): from 13 s (96 k-points, bands at 6 k-points) to 19 s (96 k-points, bands at 16 k-points) on 4 vCPUs, summing to 75 s.", "r²SCAN+SOC single point with band energies, 2 runs (8 atoms, 75 k-points): 17 s (bands at 8 k-points) and 19 s (with a search for the band edges over many further k-points) on 16 vCPUs.", "r²SCAN+rVV10 single point with band energies (8 atoms, 96 k-points, bands at 3 k-points): 10 s on 4 vCPUs (AMD EPYC 9R45).", "Together these used 2.2 vCPU-hours."]}}